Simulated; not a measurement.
{"formula": "HfS2", "space_group": "R-3m", "property": "point defect", "of": {"defect": "interstitial Hf"}, "method": {"name": "HSE06 supercell at one k-point, with the atoms held where r²SCAN+rVV10 left them after a search in PBEsol, and corrected for its size", "program": "VASP 6.6.1, with our DFT code for the band gap and the permittivities, and pydefect 0.10.1 for the correction", "known_error": "This sort of defect wasn't checked systematically, but donors' levels deeper than 0.1 eV were 0.3 eV from measured ones on average, and anion vacancies' 0.5 eV."}, "notes": ["Charges from +4 to −2 were calculated, in a supercell of 48 atoms whose images lie 10.3 Å apart. There, at one mean-value k-point, away from Γ, VASP relaxed 22 defect structures with PBEsol, and then, with r²SCAN+rVV10, the best at each charge that the defect held. A relaxation stops, often at its first step in the second functional, once it is predicted to gain under 4 meV more in the first or 8 meV in the second, and that gain is counted. One that runs out of steps may have up to 50 meV left. The size correction (after Kumagai and Oba) uses a static permittivity of 5 to 36 by axis.", "VASP then ran HSE06 on seven of the defect's structures and on the perfect cell, with the atoms held. Those are the states that were stable in r²SCAN or might become so, and the hybrid hasn't tested any other charge. The valence-band top is the perfect cell's highest level, moved by r²SCAN's step from its k-point to the true top, and the gap of 1.8 eV is HSE06's by our DFT code. These values leave out spin–orbit coupling, which hardly changes the ground state's gap.", "Where Hf has a partly filled d or f shell, its levels are less sure, since its structures and spins are r²SCAN's, and a hybrid too can misplace such a shell.", "Each charge's spin was chosen in PBEsol, at a k-point that splits degenerate levels, so a higher one may be the true one. Only the nearest neighbours are listed, so longer bonds may be left out.", "The remaining notes are on the crystal's structure and ground state.", "The gap in r²SCAN+rVV10 is typically 20 to 30% too narrow, by our tests."], "caution": "Some of these results are doubtful; see the notes after them.", "structure": {"cell": {"a": 3.633, "c": 18.021}, "sites": [["Hf", "3a", 0, 0, 0], ["S", "6c", 0, 0, 0.2536]], "relaxed_in": "r²SCAN+rVV10", "starting_structure": "a calculated one from the Alexandria database"}, "values": {"host_band_gap_eV": 1.78, "stable_charges": null, "transition_levels": [{"charges": "+4/+3", "above_valence_band_eV": 1.11, "below_conduction_band_eV": 0.67}, {"charges": "+3/+2", "above_valence_band_eV": null, "below_conduction_band_eV": null}, {"charges": "+2/+1", "above_valence_band_eV": null, "below_conduction_band_eV": null}, {"charges": "+1/-1", "above_valence_band_eV": null, "below_conduction_band_eV": null}]}, "ground_state": {"method": "r²SCAN+rVV10", "program": "our DFT code", "energy_above_hull_meV_per_atom": 7, "magnetic_order": "none"}, "notes_on_the_results": {"notes": ["The study in r²SCAN has these doubts. The charge +2 misses being stable by 0.31 eV. But its electron is taken to move with the conduction-band bottom from r²SCAN to HSE06, which adds 0.37 eV, while those at +1 aren't, in much the same structure. So it may be stable, and its energy and levels aren't settled. Whether a charge more negative than +2 is stable isn't known, since that turns on an energy that this method can't give. The hybrid ran only on its structures, so a level beside a charge of +2 isn't settled here either.", "At a charge of 0 it was run only without spin, between two states that have spin. So a lower state there may have been missed, and the level that skips it isn't settled.", "As the Fermi level rises through the gap, the defect's charge seems to go from +4 to +3, then +2, then +1, then −1. (+4/+3) lies 1.11 eV above the valence-band top and 0.67 eV below the conduction-band bottom. (+3/+2) isn't settled, and came out 1.31 eV above the valence-band top and 0.46 eV below the conduction-band bottom. (+2/+1) isn't settled, and came out 1.44 eV above the valence-band top and 0.34 eV below the conduction-band bottom. (+1/−1) isn't settled, and came out 1.65 eV above the valence-band top and 0.13 eV below the conduction-band bottom. It takes more than one electron at once, but there the charge 0 lies 0.01 eV higher, so near that a negative U isn't shown.", "Counting from the valence-band top, the study from r²SCAN+rVV10's energies, in the same gap, has (+4/+3) at 1.07 eV; (+3/+1) at 1.33 eV; (+1/0) at 1.60 eV; (0/−1) at 1.61 eV. Not all of that study's levels are settled.", "At a charge of +4, it has 6 S at 2.55 Å. At a charge of +3, with one unpaired electron and 74% of the atoms' spin on five Hf, it has 6 S at 2.56 Å. At a charge of +2, it has 6 S at 2.56 Å. At a charge of +1, with one unpaired electron and 45% of the atoms' spin on two Hf, it has 6 S at 2.57 Å. At a charge of −1, with one unpaired electron and 64% of the atoms' spin on three Hf, it has 6 S at 2.51 to 2.65 Å.", "The remaining notes are on the crystal's structure and ground state.", "The crystal lies 7 meV per atom above another structure of this formula, in space group P-3m1."]}, "run_times": {"this_property": ["Our DFT code, r²SCAN single point, 2 runs (3 atoms): 3 s (196 k-points) and 4 s (500 k-points) on 4 vCPUs (AMD EPYC).", "Our DFT code, r²SCAN single point with band energies, 3 runs (3 atoms): from 5 s (196 k-points, bands at 16 k-points) to 6 s (196 k-points, bands at 99 k-points) on 4 vCPUs (AMD EPYC), summing to 16 s.", "Our DFT code, HSE06 single point with band energies (3 atoms, 256 k-points, bands at 3 k-points): 31 s on 16 vCPUs (AMD EPYC).", "Our DFT code, r²SCAN DFPT Γ-point phonons, permittivity and Born charges with their ground state (3 atoms, 242 k-points, further k-points of its own for the field's response): 21 s on 4 vCPUs (AMD EPYC).", "pydefect, finite-size charge corrections, 30 runs: 2 to 4 s each on 4 vCPUs, summing to 71 s.", "Its runs, timed or not, include those on the perfect crystal, and the semilocal search for the defect's structures."]}}